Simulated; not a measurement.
{"formula": "CrO3", "space_group": "Amm2", "property": "effective masses", "method": {"name": "r²SCAN+rVV10 without spin–orbit coupling or phonons, as the bare bands' conductivity masses, averaged over each edge's carriers at 300 K", "program": "The DFT code and BoltzTraP2 26.3.1"}, "notes": ["A carrier's mass is the harmonic mean over directions.", "The distance to the next band is the least at one k-point, among the states within 0.1 eV of the edge.", "Coordinates of k are in the reciprocal axes of the conventional cell.", "The remaining notes are on the crystal's structure and ground state.", "The gap in r²SCAN+rVV10 is typically 20 to 30% too narrow, by our tests."], "caution": "Some of these results are doubtful; see the notes after them.", "structure": {"cell": {"a": 3.04, "b": 7.381, "c": 5.146}, "sites": [["Cr", "2a", 0, 0, 0], ["O", "2b", 0.5, 0, 0.172], ["O", "4d", 0, 0.1695, 0.8173]], "relaxed_in": "r²SCAN+rVV10", "starting_structure": "a calculated one from the Alexandria database"}, "values": {"electron_mass_mₑ": 1.8, "electron_masses_by_direction_mₑ": {"along a": 0.91, "along b": 2.6, "along c": 6.7}, "electron_density_of_states_mass_mₑ": 2.3, "effective_density_of_conduction_states_at_300_K_per_cm3": 8.5e+19, "conduction_bottom_at": "zone-boundary point k = (0.5, 0, 0)", "distance_to_the_next_conduction_band_eV": 0.53, "hole_mass_mₑ": 2.2, "hole_masses_by_direction_mₑ": {"along b": 1.1, "along c": 2.6, "along a": 20}, "hole_density_of_states_mass_mₑ": 5.0, "effective_density_of_valence_states_at_300_K_per_cm3": 2.8e+20, "valence_top_at": "near k = (0.19, 1, 0)", "distance_to_the_next_valence_band_eV": 0.44}, "ground_state": {"method": "r²SCAN+rVV10", "program": "dft", "energy_above_hull_meV_per_atom": 101, "magnetic_order": "none"}, "notes_on_the_results": {"notes": ["The gap of these bands, 1.68 eV, is well under HSE06's with spin–orbit coupling, 2.81, so their edges may be other states than the real ones, or have other shapes.", "The remaining notes are on the crystal's structure and ground state.", "Another structure of this formula, one from the Materials Project in space group Ama2, lies 59 meV per atom below the crystal."], "on_the_method": {"known_error": "These bands' gap is far from HSE06's, which our tests don't cover, and a light band's mass can then be off by a factor of two or more."}}, "run_times": {"this_property": ["r²SCAN+rVV10 single point with band energies, 6 runs (4 atoms, 150 k-points): from 7 s (bands at 1 k-point) to 19 s (bands at 320 k-points) on 4 vCPUs (Intel Xeon), summing to 89 s.", "BoltzTraP2, band interpolation and Boltzmann transport (4 atoms, 2 bands, 657 irreducible k-points): 10 s on 4 vCPUs (Intel Xeon).", "Together these used 6.6 vCPU-minutes."]}}